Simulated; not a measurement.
{"formula": "Ba2BiScO6", "space_group": "Fm-3m", "property": "relaxed structure and formation energy", "method": {"name": "r²SCAN", "program": "dft", "known_error": "On oxides and halides in our tests, it missed measured formation enthalpies by 0.07 eV per atom and volumes by 1% on average. Its competing phases and elements may have used any of our builds. Put on one zero, their energies agreed within 0.13 meV per atom in nine of ten, but about one magnetic run in fifty ended in another state."}, "notes": ["A learned potential took the relaxation's first steps, and DFT finished it. No distortion of lower symmetry was looked for, except any that an order of spins or orbitals brings, so the crystal may be unstable against one.", "The values with spin–orbit coupling rest on a further run, with no atom moved. All the others leave it out. In our tests on four compounds of Pb, formation energies lay 0.12 eV per atom below measured enthalpies on average without the coupling, and 0.03 below with it.", "The hull is built from a list of measured and predicted phases of these elements, in the same method. Most of those were relaxed by a learned potential and then loosely by DFT, which in a few left the potential's cell as it was.", "In our tests the cohesive energies of 22 transition metals missed by 0.4 eV per atom on average, and a compound carries its elements' errors in proportion.", "Without spin–orbit coupling, which lowers free atoms of Tl, Pb, Bi and Po, the cohesive energy is too high.", "Our list of phases has no other structure of this formula, so none was compared.", "The gap in r²SCAN is typically 20 to 30% too narrow, by our tests."], "values": {"formation_energy_eV_per_atom": -2.677, "energy_above_hull_meV_per_atom": 0, "cohesive_energy_eV_per_atom": 5.42, "band_gap_eV": 2.38, "gap_is_direct": false, "least_direct_gap_eV": 2.42, "density_g_per_cm3": 7.04, "volume_Å3_per_atom": 14.73, "magnetic_order": "none", "formation_energy_with_spin_orbit_eV_per_atom": -2.63, "band_gap_with_spin_orbit_eV": 2.41, "least_direct_gap_with_spin_orbit_eV": 2.46, "dimensions_of_bonding": 3, "is_polar": false, "nearest_neighbours_Å": {"Bi–O": 2.09, "Sc–O": 2.1, "Ba–O": 2.96}, "neighbours": {"Ba": "12 O at 2.96 Å [BaO₁₂ cuboctahedron]", "Bi": "6 O at 2.09 Å [BiO₆ octahedron]", "Sc": "6 O at 2.10 Å [ScO₆ octahedron]", "O": "1 Bi at 2.09 Å, 1 Sc at 2.10 Å (Bi–O–Sc 180°) and 4 Ba at 2.96 Å"}, "shortest_distances_of_other_pairs_Å": {"Ba–Bi": 3.63, "Ba–Sc": 3.63}, "lowest_mixture_of_other_formulas": [{"formula": "Ba4Bi2O9", "space_group": "P-1", "share_of_atoms": 0.75, "formation_energy_eV_per_atom": -2.152, "structure_is_by_analogy": true}, {"formula": "Sc2O3", "space_group": "Ia-3", "share_of_atoms": 0.25, "formation_energy_eV_per_atom": -3.857, "structure_is_from": "the Materials Project"}], "energy_above_that_mixture_meV_per_atom": -98}, "structure": {"cell": {"a": 8.383}, "sites": [["Ba", "8c", 0.25, 0.25, 0.25], ["Bi", "4a", 0, 0, 0], ["Sc", "4b", 0.5, 0.5, 0.5], ["O", "24e", 0.2499, 0, 0]], "relaxed_in": "r²SCAN", "before_relaxation": {"source": "a calculated one from the Alexandria database", "space_group": "Fm-3m", "cell": {"a": 8.494}, "sites": [["Ba", "8c", 0.25, 0.25, 0.25], ["Bi", "4a", 0, 0, 0], ["Sc", "4b", 0.5, 0.5, 0.5], ["O", "24e", 0.2511, 0, 0]]}}, "notes_on_the_results": {"notes": ["Through its 12 O, Ba shares faces with 6 Ba, 4 Bi and 4 Sc, and corners with 12 Ba. Through its 6 O, Bi shares faces with 8 Ba, and corners with 6 Sc. Through its 6 O, Sc shares faces with 8 Ba, and corners with 6 Bi.", "The formation energy is relative to bcc Ba, rhombohedral Bi, hcp Sc (ferromagnetic in r²SCAN, unlike the real metal; the moments lower that metal by about 40 meV per Sc atom) and O₂ molecules.", "The relaxed crystal is itself among the listed phases, one from Alexandria.", "No moments survive from a start with parallel spins.", "The band gap is indirect, from Γ to X. The least direct gap lies at X."]}, "run_times": {"relaxation_and_ground_state": ["The learned potential PET-MAD, first guess at the structure, which DFT may not use (10 atoms): 11 s on 4 vCPUs (Intel Xeon).", "r²SCAN single point, 3 runs (10 atoms): from 8 s (4×4×4 k-mesh) to 9 s (7×7×7 k-mesh) on 4 vCPUs (AMD EPYC), summing to 26 s.", "r²SCAN relaxation (10 atoms, 4×4×4 k-mesh, 4 steps): 12 s on 4 vCPUs (AMD EPYC).", "r²SCAN single point with band energies, 2 runs (10 atoms, 4×4×4 k-mesh): 8 s (bands at 12 k-points) and 9 s (bands at 33 k-points) on 4 vCPUs (AMD EPYC).", "r²SCAN+SOC single point with band energies (10 atoms, 4×4×4 k-mesh, bands at 8 k-points): 16 s on 4 vCPUs (AMD EPYC).", "Together these used 5.5 vCPU-minutes."]}}